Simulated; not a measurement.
{"series": "Substitutes for C, and its vacancy, at the 90° Shockley partial (C core; double period) in 3C-SiC", "what_changes": "the defect", "about": "These values are gathered from the members' own records, and the series may have further members that aren't given here. A pair of members is compared in the methods that have both. The methods disagree on it if two put it in opposite orders, each by more than any stated margin, and it's otherwise too close to tell if one is within that margin. Signs are counted likewise. A percentage is null where the mean size is within the margin. Agreement between methods doesn't show that they're right.", "quantities": [{"quantity": "the binding energy at the best place found, with the Fermi level at mid-gap unless a note says otherwise, in eV (positive for attraction)", "methods_and_checks": ["Plane-wave PAW DFT, on periodic arrays of dislocations 1 to 4 nm apart. r²SCAN relaxed the structures, and the other methods are single points. This kind of calculation missed its small check against measurements. In Si, r²SCAN binds neutral O 44% and neutral B 90% more strongly than measured, and neutral Au 53% more weakly, though measurements average over sites. A weaker check of sites, mostly against images of nitride alloys, passed with 9 of 10: in eight cases in GaN, AlN and diamond (four from one experiment) r²SCAN puts the solute on the observed side of the core, as its size alone would, and in GaN it picks the dislocation that gathers more Al, but not the one that gathers more Mg. Binding energies in other hosts, and the charge levels, are unchecked."], "members": [{"member": "vacancy", "note": "Its charge is 0 at the core and +2 in the perfect crystal.", "r²SCAN": 2.57, "HSE06": 2.22, "dielectric-dependent r²SCAN hybrid": 2.47}, {"member": "B", "note": "Its charge is 0 at the core and −1 in the perfect crystal.", "r²SCAN": 1.56, "HSE06": 1.63, "dielectric-dependent r²SCAN hybrid": 1.64}, {"member": "N", "note": "Its charge is +1 at the core and +1 in the perfect crystal.", "r²SCAN": 0.46, "HSE06": 0.48, "dielectric-dependent r²SCAN hybrid": 0.48}, {"member": "O", "note": "Its charge is 0 at the core and +2 in the perfect crystal.", "r²SCAN": 2.19, "HSE06": 1.75, "dielectric-dependent r²SCAN hybrid": 2.09}, {"member": "F", "note": "Its charge is +1 at the core and +2 in the perfect crystal. Its record lists doubts.", "r²SCAN": 3.61, "HSE06": 3.37, "dielectric-dependent r²SCAN hybrid": 3.7}, {"member": "Si", "r²SCAN": 3.1, "HSE06": 3.08, "dielectric-dependent r²SCAN hybrid": 3.15}, {"member": "P", "note": "Its charge is +1 at the core and +1 in the perfect crystal.", "r²SCAN": 1.78, "HSE06": 1.79, "dielectric-dependent r²SCAN hybrid": 1.81}, {"member": "S", "note": "Its charge is +2 at the core and +2 in the perfect crystal.", "r²SCAN": 0.9, "HSE06": 0.91, "dielectric-dependent r²SCAN hybrid": 0.92}, {"member": "Cl", "note": "Its charge is +2 at the core and +3 in the perfect crystal.", "r²SCAN": 2.14, "HSE06": 1.79, "dielectric-dependent r²SCAN hybrid": 2.13}], "agreement": {"margin": 0.03, "all methods": {"on_each_member's_sign": {"agree": 9, "disagree": 0}, "on_each_pair's_order": {"agree": 33, "disagree": 2, "too_close_to_tell": 1}}, "HSE06 against r²SCAN": {"on_each_member's_sign": {"agree": 9, "disagree": 0}, "on_each_pair's_order": {"agree": 33, "disagree": 2, "too_close_to_tell": 1}, "mean_difference": -0.143, "mean_absolute_difference_as_percent_of_the_mean_size": 8.2, "mean_absolute_difference_in_changes_between_members_as_percent_of_their_mean_size": 19.0}, "dielectric-dependent r²SCAN hybrid against r²SCAN": {"on_each_member's_sign": {"agree": 9, "disagree": 0}, "on_each_pair's_order": {"agree": 35, "disagree": 1}, "mean_difference": 0.00889, "mean_absolute_difference_as_percent_of_the_mean_size": 2.7, "mean_absolute_difference_in_changes_between_members_as_percent_of_their_mean_size": 6.6}}}]}